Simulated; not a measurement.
{"formula": "HfS2", "space_group": "P-3m1", "property": "a dopant's or impurity's charge states, levels and formation energy", "of": {"defect": "interstitial W"}, "series": ["Guests between the atoms in HfS2 (P-3m1)", "W between the atoms in different crystals"], "results": {"r²SCAN+rVV10": {"method": {"name": "r²SCAN+rVV10 supercell at one k-point, searched from several starting structures in PBEsol, with more supplied afterwards, corrected for its size, and set against HSE06's band edges, with the energies of the states that are stable or nearly so from a larger supercell of 108 atoms at four k-points", "program": "VASP 6.6.1 for the supercells and the alignment of the band edges, and our DFT code for the host's permittivities, gap in HSE06 and competing phases, with our own scripts for the search, the relaxations and the size correction", "known_error": "As it's run here, against 10 measured levels of interstitials (all in Si or Ge), this method was 0.08 eV off on average, or 7% of the gap (18% at worst), where guessing mid-gap is 27% off. Any that it didn't find in the gap (2) count as at its edge. That passed our mark. As it's run here, against 33 measured levels of 4d and 5d metals on a site (21 in Si or Ge), this method was 0.18 eV off on average, or 14% of the gap (35% at worst), and mostly too high, where guessing mid-gap is 26% off. Any that it didn't find in the gap (5) count as at its edge. That passed our mark. The tests of the method as it's run here weren't blind: the calculation, and our rules for which values count, were refined after results on those cases had been seen, though nothing was fitted to them. Formation energies were checked only for 8 interstitial 3d metals in Si, and were 0.43 eV (16%) from measured ones on average, and mostly too low.", "formation_energies": "They are VASP's, all lowered by 0.08 eV, which is our DFT code's difference from it on single points at a charge of +2, each with its own elements. That is because VASP's PAW files here are lighter."}, "values": {"host_band_gap_in_HSE06_eV": 1.85, "stable_charges": null, "transition_levels": [{"charges": "+6/+5", "above_valence_band_eV": 0.09, "below_conduction_band_eV": 1.77}, {"charges": "+5/+4", "above_valence_band_eV": 0.22, "below_conduction_band_eV": 1.64}, {"charges": "+4/+3", "above_valence_band_eV": 0.29, "below_conduction_band_eV": 1.56}, {"charges": "+3/+2", "above_valence_band_eV": 0.81, "below_conduction_band_eV": 1.05}, {"charges": "+2/+1", "above_valence_band_eV": null, "below_conduction_band_eV": null}], "formation_energy_with_fermi_level_at_valence_band_top_eV": {"+6": -2.43, "+5": -2.34, "+4": -2.12, "+3": -1.83, "+2": -1.02, "+1": null}, "formation_energy_with_fermi_level_in_mid_gap_eV": 0.83, "growth_for_these_energies": {"favours_the_defect": "most", "chemical_potentials_from_elements_at_0_K_eV": {"W": 0.0}, "in_equilibrium_with": ["elemental W"]}, "unpaired_electrons": {"+6": 0, "+5": 1, "+4": 2, "+3": 3, "+2": 2, "+1": 1}}, "bader_charges": {"method": "Bader's partition of r²SCAN+rVV10's density in our DFT code, on VASP's structures and spins, in units of e. They are usually much smaller than formal charges.", "by_the_cell's_charge": {"+6": {"guest": 1.98, "nearest_neighbours": [{"element": "S", "count": 6, "mean_charge": -0.92, "in_the_perfect_crystal": -1.12}]}, "+5": {"guest": 1.85, "nearest_neighbours": [{"element": "S", "count": 6, "mean_charge": -0.97, "in_the_perfect_crystal": -1.12}]}, "+4": {"guest": 1.69, "nearest_neighbours": [{"element": "S", "count": 6, "mean_charge": -1.02, "in_the_perfect_crystal": -1.12}]}, "+3": {"guest": 1.56, "nearest_neighbours": [{"element": "S", "count": 6, "mean_charge": -1.12, "in_the_perfect_crystal": -1.12}]}, "+2": {"guest": 1.35, "nearest_neighbours": [{"element": "Hf", "count": 2, "mean_charge": 2.18, "in_the_perfect_crystal": 2.25}, {"element": "S", "count": 6, "mean_charge": -1.14, "in_the_perfect_crystal": -1.12}]}, "0": {"guest": 1.11, "nearest_neighbours": [{"element": "Hf", "count": 2, "mean_charge": 2.1, "in_the_perfect_crystal": 2.25}, {"element": "S", "count": 6, "mean_charge": -1.17, "in_the_perfect_crystal": -1.12}]}}}, "second_code": {"method": "Our DFT code repeated the stable states in r²SCAN+rVV10 as single points on VASP's structures and spins, with its own PAW files and its own energies of the elements. It then searched each for a lower electronic state, with the spin free and the atoms held. The structures, the band edges, any change in a larger supercell and any hydrogen-like estimate are taken from the first calculation, so those aren't checked.", "levels_above_valence_band": {"(+6/+5)": {"VASP_eV": 0.09, "dft_eV": 0.11, "difference_as_percent_of_the_gap": 1.0}, "(+5/+4)": {"VASP_eV": 0.22, "dft_eV": 0.24, "difference_as_percent_of_the_gap": 1.2}, "(+4/+3)": {"VASP_eV": 0.29, "dft_eV": 0.29, "difference_as_percent_of_the_gap": -0.5}, "(+3/+2)": {"VASP_eV": 0.81, "dft_eV": 0.81, "difference_as_percent_of_the_gap": 0.3}}, "formation_energy_from_the_elements_in_mid_gap": {"VASP_eV": 0.91, "dft_eV": 0.83, "difference_as_percent": -8.6}, "search_by_charge": {"+6": "It found no state more than 0.05 eV lower.", "+5": "It found no state more than 0.05 eV lower.", "+4": "It found no state more than 0.05 eV lower.", "+3": "It found no state more than 0.05 eV lower.", "+2": "It found no state more than 0.05 eV lower.", "0": "It found no state more than 0.05 eV lower."}}, "g0w0": {"method": "Our DFT code ran G₀W₀ from r²SCAN, without spin–orbit coupling, on the host's own cell, with a k-mesh of 5×5×3, and on the defect's closed shells, with the supercell's 54 sites and one k-point. A closed shell's quasiparticle gives the level with the atoms held, and our own code corrects that for the cell's size, taking its charge as a point. VASP's energy of the relaxation that follows is added where an electron leaves, and subtracted where one arrives. A level that takes several electrons at once is the mean of its steps. These levels weren't converged in the cell's size or checked against measurements, and a d or f level can depend strongly on the functional from which G₀W₀ starts.", "host's_gap_eV": 2.16, "levels": {"(+6/+5)": {"r²SCAN+rVV10's_level_as_percent_of_HSE06's_gap": 5, "G₀W₀'s_level_above_its_valence_band_eV": 0.19, "as_percent_of_its_gap": 9, "steps": [{"from_charge": 6, "to_charge": 5, "G₀W₀'s_level_with_the_atoms_held_eV": 0.99, "r²SCAN+rVV10's_relaxation_energy_eV": 0.39, "change_in_a_larger_supercell_eV": -0.42}]}}}}, "HSE06": {"method": {"name": "HSE06 supercell at one k-point, with the atoms relaxed from where r²SCAN+rVV10 left them after a search in PBEsol, and from the structures that were supplied afterwards, and corrected for its size, with r²SCAN+rVV10's changes of energy in a larger supercell of 108 atoms at four k-points", "program": "Our DFT code, after the semilocal runs in VASP 6.6.1, with our own scripts for the search, the relaxations and the size correction", "known_error": "As it's run here, against 9 measured levels of interstitials (all in Si or Ge), this method was 0.13 eV off on average, or 12% of the gap (28% at worst), where guessing mid-gap is 26% off. Any that it didn't find in the gap (2) count as at its edge. That missed our pass mark, since it lacked over a fifth of the levels. It gave no value for 1 more. As it's run here, against 33 measured levels of 4d and 5d metals on a site (21 in Si or Ge), this method was 0.12 eV off on average, or 10% of the gap (32% at worst), and mostly too high, where guessing mid-gap is 26% off. Any that it didn't find in the gap (6) count as at its edge. That passed our mark. The tests of the method as it's run here weren't blind: the calculation, and our rules for which values count, were refined after results on those cases had been seen, though nothing was fitted to them."}, "values": {"host_band_gap_eV": 1.86, "stable_charges": [5, 4, 3, 2, 1, 0], "further_charges_may_be_stable": true, "transition_levels": [{"charges": "+5/+4", "above_valence_band_eV": 0.12, "below_conduction_band_eV": 1.74}, {"charges": "+4/+3", "above_valence_band_eV": 0.2, "below_conduction_band_eV": 1.67}, {"charges": "+3/+2", "above_valence_band_eV": 0.9, "below_conduction_band_eV": 0.96}, {"charges": "+2/+1", "above_valence_band_eV": 1.69, "below_conduction_band_eV": 0.17, "doubt": "One of its states may have a widely spread carrier, so it is less sure"}, {"charges": "+1/0", "above_valence_band_eV": 1.85, "below_conduction_band_eV": 0.02, "doubt": "One of its states may have a widely spread carrier, so it is less sure"}], "capture_of_a_carrier": {"check_of_the_relaxation_energy": {"method": "r²SCAN+rVV10 in VASP, on its own structures, corrected for each cell's size", "in_the_first_supercell_at_one_k_point_eV": 0.31, "in_108_atoms_with_four_k_points_eV": 0.36}, "charge_before": 3, "captures": "electron", "zero_phonon_line_eV": 0.96, "relaxation_energy_eV": 0.37, "mean_phonon_energy_meV": 21, "huang_rhys_factor": 18.1, "classical_barrier_to_nonradiative_capture_eV": 0.23, "emission_peak_if_radiative_eV": 0.59, "emission_width_at_300_K_eV": 0.34}}}, "DD-RSH-CAM": {"method": {"name": "DD-RSH-CAM supercell at one k-point, with the atoms relaxed from where r²SCAN+rVV10 left them after a search in PBEsol, and from the structures that were supplied afterwards, and corrected for its size, with r²SCAN+rVV10's changes of energy in a larger supercell of 108 atoms at four k-points", "program": "Our DFT code, after the semilocal runs in VASP 6.6.1, with our own scripts for the search, the relaxations and the size correction", "known_error": "As it's run here, against 9 measured levels of interstitials (all in Si or Ge), this method was 0.23 eV off on average, or 20% of the gap (54% at worst), and mostly too high, where guessing mid-gap is 26% off. Any that it didn't find in the gap (2) count as at its edge. That missed our pass mark, since it lacked over a fifth of the levels. It gave no value for 1 more. As it's run here, against 31 measured levels of 4d and 5d metals on a site (21 in Si or Ge), this method was 0.17 eV off on average, or 13% of the gap (32% at worst), and mostly too high, where guessing mid-gap is 25% off. Any that it didn't find in the gap (6) count as at its edge. That passed our mark. It gave no value for 2 more. The tests of the method as it's run here weren't blind: the calculation, and our rules for which values count, were refined after results on those cases had been seen, though nothing was fitted to them."}, "values": {"stable_charges": null, "transition_levels": null}}}, "formation_energy_from_the_elements_in_mid_gap": {"about": "The guest comes from its element at 0 K, and any atom that it replaces returns to its own, so no compound limits their chemical potentials. The Fermi level is in the middle of HSE06's gap, and each method has its own lowest charge there. The elements have r²SCAN's structures and magnetic orders in each method, but for weak moments and moves worth under 0.05 eV, and any change that r²SCAN found in a larger supercell is added in each, unless the notes on HSE06 say otherwise. Unless it's noted otherwise, the r²SCAN and rev-vdW-DF2 values are VASP's, shifted by our DFT code's difference from it on single points in r²SCAN. The HSE06 value comes from the same code and supercells as its levels, with no dispersion forces. The rev-vdW-DF2 value comes from single points in VASP on r²SCAN's structures and spins, at each charge within 0.5 eV of the lowest in r²SCAN. HSE06's and rev-vdW-DF2's formation energies haven't been checked against measurements. HSE06's value rests on elemental W, and a hybrid is poorly suited to a metal with partly filled d bands.", "r²SCAN+rVV10": {"program": "VASP, shifted towards our DFT code", "charge": 2, "energy_eV": 0.83}, "HSE06": {"program": "our DFT code", "charge": 2, "energy_eV": 0.78, "by_charge_with_fermi_level_at_valence_band_top_eV": {"+5": -2.31, "+4": -2.18, "+3": -1.99, "+2": -1.09, "+1": 0.6, "0": 2.45}}, "rev-vdW-DF2": {"program": "VASP, shifted towards our DFT code", "charge": 2, "energy_eV": 0.86}, "agreement": {"on_the_sign": "they agree", "spread_eV": 0.08, "spread_as_percent_of_the_mean_size": 10}}, "explaining_quantities": {"about": "These are for the first supercell, and the charges that came out stable, except those whose energy is only an estimate. Each functional relaxes from the last one's structure, and stops once it's predicted to gain under 8 meV more (16 in r²SCAN, after its first step), so distances may be a few hundredths of an Å off its own minimum, or still the last one's. One k-point can split bonds that should be equal, by as much as 6% for a soft centre in a narrow gap, and so a splitting of that size doesn't show a real distortion. A guest's move off its site may be false too. Orbitals are Kohn–Sham ones at the supercell's one k-point, which misses the band edges, and count from that functional's own valence-band top with no correction for the cell's charge, so they aren't transition levels. The nearest atoms needn't all be bonded.", "host_band_edges_on_r²SCAN+rVV10's_structure_with_the_mean_potentials_aligned": {"r²SCAN+rVV10": {"valence_band_top_eV": 0.0, "conduction_band_bottom_eV": 1.35}, "HSE06": {"valence_band_top_eV": -0.3, "conduction_band_bottom_eV": 1.55}}, "host_static_permittivity_in_r²SCAN_principal_values": [5.4, 35.5, 35.5], "r²SCAN+rVV10": {"moments_and_shares": "within VASP's atomic spheres", "by_charge": {"+6": {"is_settled": false, "nearest_atoms_Å": {"S": [2.25, 2.25, 2.26, 2.61, 2.63, 2.64]}, "largest_move_of_a_host_atom_Å": 3.03, "the_cell's_moment_μB": 0, "highest_filled_orbital": {"eV": -0.44, "percent_on_the_guest": 1}, "lowest_empty_orbital": {"eV": 0.39, "percent_on_the_guest": 60}}, "+5": {"is_settled": false, "nearest_atoms_Å": {"S": [2.24, 2.35, 2.35, 2.57, 2.59, 2.67]}, "largest_move_of_a_host_atom_Å": 2.98, "the_cell's_moment_μB": 1, "moment_on_the_guest_μB": 0.75, "highest_filled_orbital": {"eV": 0.12, "percent_on_the_guest": 56}, "lowest_empty_orbital": {"eV": 0.61, "percent_on_the_guest": 56}}, "+4": {"is_settled": false, "nearest_atoms_Å": {"S": [2.36, 2.37, 2.43, 2.57, 2.57, 2.59]}, "largest_move_of_a_host_atom_Å": 2.93, "the_cell's_moment_μB": 2, "moment_on_the_guest_μB": 1.3, "highest_filled_orbital": {"eV": 0.29, "percent_on_the_guest": 61}, "lowest_empty_orbital": {"eV": 0.79, "percent_on_the_guest": 64}}, "+3": {"is_settled": false, "nearest_atoms_Å": {"S": [2.48, 2.48, 2.48, 2.48, 2.48, 2.48]}, "largest_move_of_a_host_atom_Å": 0.24, "the_cell's_moment_μB": 3, "moment_on_the_guest_μB": 2.1, "highest_filled_orbital": {"eV": 0.29, "percent_on_the_guest": 47}, "lowest_empty_orbital": {"eV": 1.1, "percent_on_the_guest": 33}}, "+2": {"is_settled": false, "nearest_atoms_Å": {"S": [2.49, 2.49, 2.5, 2.5, 2.5, 2.5], "Hf": [2.99, 2.99]}, "largest_move_of_a_host_atom_Å": 0.15, "the_cell's_moment_μB": 2, "moment_on_the_guest_μB": 1.58, "highest_filled_orbital": {"eV": 0.58, "percent_on_the_guest": 39}, "lowest_empty_orbital": {"eV": 1.41, "percent_on_the_guest": 18}}, "0": {"is_settled": false, "nearest_atoms_Å": {"S": [2.5, 2.5, 2.51, 2.51, 2.51, 2.51], "Hf": [2.85, 2.85]}, "largest_move_of_a_host_atom_Å": 0.18, "the_cell's_moment_μB": 0, "highest_filled_orbital": {"eV": 1.21, "percent_on_the_guest": 56}, "lowest_empty_orbital": {"eV": 1.52, "percent_on_the_guest": 3}}}}, "HSE06": {"moments_and_shares": "Hirshfeld's and Voronoi's, in our DFT code", "by_charge": {"+5": {"nearest_atoms_Å": {"S": [2.23, 2.35, 2.35, 2.55, 2.57, 2.66]}, "largest_move_of_a_host_atom_Å": 2.99, "the_cell's_moment_μB": 1, "moment_on_the_guest_μB": 0.71, "highest_filled_orbital": {"eV": -0.02, "percent_on_the_guest": 39}, "lowest_empty_orbital": {"eV": 1.19, "percent_on_the_guest": 37}}, "+4": {"nearest_atoms_Å": {"S": [2.36, 2.36, 2.43, 2.56, 2.56, 2.58]}, "largest_move_of_a_host_atom_Å": 2.94, "the_cell's_moment_μB": 2, "moment_on_the_guest_μB": 1.26, "highest_filled_orbital": {"eV": 0.18, "percent_on_the_guest": 41}, "lowest_empty_orbital": {"eV": 1.45, "percent_on_the_guest": 47}}, "+3": {"nearest_atoms_Å": {"S": [2.48, 2.48, 2.48, 2.48, 2.48, 2.48]}, "largest_move_of_a_host_atom_Å": 0.26, "the_cell's_moment_μB": 3, "moment_on_the_guest_μB": 2.02, "highest_filled_orbital": {"eV": 0.33, "percent_on_the_guest": 33}, "lowest_empty_orbital": {"eV": 1.69, "percent_on_the_guest": 19}}, "+2": {"nearest_atoms_Å": {"S": [2.49, 2.49, 2.5, 2.5, 2.5, 2.5], "Hf": [3.0, 3.0]}, "largest_move_of_a_host_atom_Å": 0.14, "the_cell's_moment_μB": 2, "moment_on_the_guest_μB": 1.53, "highest_filled_orbital": {"eV": 0.79, "percent_on_the_guest": 28}, "lowest_empty_orbital": {"eV": 1.97, "percent_on_the_guest": 7}}, "+1": {"nearest_atoms_Å": {"S": [2.49, 2.49, 2.5, 2.5, 2.5, 2.5], "Hf": [2.96, 2.96]}, "largest_move_of_a_host_atom_Å": 0.13, "the_cell's_moment_μB": 1, "moment_on_the_guest_μB": 1.33, "highest_filled_orbital": {"eV": 1.65, "percent_on_the_guest": 12}, "lowest_empty_orbital": {"eV": 1.96, "percent_on_the_guest": 2}}, "0": {"nearest_atoms_Å": {"S": [2.49, 2.49, 2.5, 2.5, 2.5, 2.5], "Hf": [2.82, 2.83]}, "largest_move_of_a_host_atom_Å": 0.18, "the_cell's_moment_μB": 0, "highest_filled_orbital": {"eV": 1.39, "percent_on_the_guest": 42}, "lowest_empty_orbital": {"eV": 2.03, "percent_on_the_guest": 1}}}}, "DD-RSH-CAM": {"moments_and_shares": "Hirshfeld's and Voronoi's, in our DFT code", "by_charge": {"+6": {"is_settled": false, "nearest_atoms_Å": {"S": [2.23, 2.24, 2.24, 2.59, 2.61, 2.62]}, "largest_move_of_a_host_atom_Å": 3.03, "the_cell's_moment_μB": 0, "highest_filled_orbital": {"eV": -0.46, "percent_on_the_guest": 1}, "lowest_empty_orbital": {"eV": 1.17, "percent_on_the_guest": 41}}, "+5": {"is_settled": false, "nearest_atoms_Å": {"S": [2.22, 2.34, 2.35, 2.55, 2.57, 2.66]}, "largest_move_of_a_host_atom_Å": 2.99, "the_cell's_moment_μB": 1, "moment_on_the_guest_μB": 0.74, "highest_filled_orbital": {"eV": -0.11, "percent_on_the_guest": 36}, "lowest_empty_orbital": {"eV": 1.41, "percent_on_the_guest": 36}}, "+3": {"is_settled": false, "nearest_atoms_Å": {"S": [2.48, 2.48, 2.48, 2.48, 2.49, 2.48]}, "largest_move_of_a_host_atom_Å": 0.28, "the_cell's_moment_μB": 3, "moment_on_the_guest_μB": 2.07, "highest_filled_orbital": {"eV": 0.25, "percent_on_the_guest": 32}, "lowest_empty_orbital": {"eV": 1.94, "percent_on_the_guest": 17}}, "+2": {"is_settled": false, "nearest_atoms_Å": {"S": [2.49, 2.49, 2.5, 2.5, 2.5, 2.5], "Hf": [3.02, 3.02]}, "largest_move_of_a_host_atom_Å": 0.14, "the_cell's_moment_μB": 2, "moment_on_the_guest_μB": 1.59, "highest_filled_orbital": {"eV": 0.82, "percent_on_the_guest": 27}, "lowest_empty_orbital": {"eV": 2.19, "percent_on_the_guest": 6}}, "+1": {"is_settled": false, "nearest_atoms_Å": {"S": [2.49, 2.49, 2.49, 2.49, 2.5, 2.5], "Hf": [2.99, 2.99]}, "largest_move_of_a_host_atom_Å": 0.12, "the_cell's_moment_μB": 1, "moment_on_the_guest_μB": 1.45, "highest_filled_orbital": {"eV": 1.65, "percent_on_the_guest": 8}, "lowest_empty_orbital": {"eV": 2.18, "percent_on_the_guest": 2}}, "0": {"is_settled": false, "nearest_atoms_Å": {"S": [2.49, 2.49, 2.5, 2.5, 2.5, 2.5], "Hf": [2.83, 2.84]}, "largest_move_of_a_host_atom_Å": 0.18, "the_cell's_moment_μB": 0, "highest_filled_orbital": {"eV": 1.35, "percent_on_the_guest": 42}, "lowest_empty_orbital": {"eV": 2.24, "percent_on_the_guest": 1}}}}}, "structure": {"host": {"relaxed_in": "r²SCAN+rVV10", "relaxed_by": "our DFT code", "cell": {"a": 3.63, "c": 5.88}, "sites": [["Hf", "1a", 0, 0, 0], ["S", "2d", "1/3", "2/3", 0.2446]], "starting_structure": "a calculated one from the Materials Project"}, "defect_in_r²SCAN+rVV10": {"supercell_vectors_Å": [[10.891, 0.0, 0.0], [5.446, 9.432, 0.0], [0.0, 0.0, 11.76]], "the_16_nearest_atoms_from_the_guest_by_charge_Å": {"+6, not settled": [["S", -0.01, -1.98, -1.07], ["S", 1.71, 1.02, -1.05], ["S", -1.73, 1.0, -1.05], ["S", 1.66, -0.96, 1.77], ["S", -1.69, -0.96, 1.77], ["S", -0.01, 1.94, 1.78], ["Hf", -0.02, 0.01, 3.49], ["Hf", 1.85, -3.2, 0.47], ["Hf", 3.71, 0.0, 0.45], ["Hf", -1.88, -3.2, 0.45], ["Hf", -1.86, 3.22, 0.47], ["Hf", -3.73, -0.01, 0.44], ["Hf", 1.85, 3.23, 0.47], ["S", 3.58, -2.06, -0.98], ["S", -0.01, 4.14, -0.97], ["S", -3.6, -2.07, -1.0]], "+5, not settled": [["S", 0.0, -1.93, -1.14], ["S", -1.73, 1.1, -1.15], ["S", 1.74, 1.12, -1.13], ["S", -1.72, -0.88, 1.7], ["S", 1.72, -0.9, 1.71], ["S", 0.0, 2.05, 1.71], ["Hf", 0.01, 0.08, 3.33], ["Hf", -1.87, -3.15, 0.37], ["Hf", 1.88, -3.15, 0.38], ["Hf", -3.68, 0.11, 0.29], ["Hf", 3.69, 0.1, 0.3], ["Hf", -1.86, 3.24, 0.3], ["Hf", 1.86, 3.25, 0.3], ["S", 3.58, -2.0, -1.08], ["S", -3.58, -2.01, -1.09], ["S", 0.0, 4.25, -1.08]], "+4, not settled": [["S", 0.02, -1.99, -1.28], ["S", -1.72, 1.02, -1.28], ["S", 1.78, 1.02, -1.3], ["S", 1.77, -0.98, 1.58], ["S", 0.04, 2.03, 1.58], ["S", -1.76, -1.02, 1.6], ["Hf", -0.01, 0.0, 3.09], ["Hf", -3.65, 0.02, 0.14], ["Hf", -1.8, -3.18, 0.15], ["Hf", 1.84, -3.18, 0.13], ["Hf", -1.83, 3.18, 0.12], ["Hf", 1.87, 3.16, 0.09], ["Hf", 3.68, 0.04, 0.1], ["S", -3.57, -2.07, -1.26], ["S", 3.62, -2.07, -1.26], ["S", 0.01, 4.18, -1.26]], "+3, not settled": [["S", -1.74, -1.01, -1.45], ["S", 1.74, 1.01, 1.45], ["S", 0.01, 2.01, -1.46], ["S", -0.01, -2.01, 1.46], ["S", 1.74, -1.0, -1.46], ["S", -1.74, 1.0, 1.46], ["Hf", 0.01, 0.0, -3.18], ["Hf", -0.01, 0.0, 3.18], ["S", -3.6, 2.07, -1.42], ["S", 3.6, -2.07, 1.42], ["S", 0.0, -4.16, -1.42], ["S", 0.0, 4.16, 1.42], ["S", -3.6, -2.08, 1.42], ["S", 3.6, 2.08, -1.42], ["Hf", 1.81, 3.19, 2.9], ["Hf", -1.81, -3.19, -2.9]], "+2, not settled": [["S", -1.79, -1.03, -1.4], ["S", 1.79, 1.03, 1.4], ["S", 0.01, 2.07, -1.4], ["S", 1.8, -1.03, -1.4], ["S", -1.8, 1.03, 1.4], ["S", -0.01, -2.07, 1.4], ["Hf", 0.01, 0.0, -2.99], ["Hf", -0.01, 0.0, 2.99], ["S", -3.6, 2.08, -1.41], ["S", 3.6, -2.08, 1.41], ["S", -0.01, 4.16, 1.41], ["S", 0.01, -4.16, -1.41], ["S", 3.61, 2.08, -1.41], ["S", -3.61, -2.08, 1.41], ["Hf", 1.8, 3.17, 2.89], ["Hf", -1.8, -3.17, -2.89]], "0, not settled": [["S", -1.82, -1.06, -1.35], ["S", 1.83, 1.06, 1.34], ["S", 1.83, -1.07, -1.35], ["S", -0.01, 2.12, -1.34], ["S", -1.83, 1.07, 1.35], ["S", 0.01, -2.12, 1.34], ["Hf", -0.01, 0.0, 2.85], ["Hf", 0.01, 0.01, -2.85], ["S", 3.62, -2.09, 1.41], ["S", -3.62, 2.08, -1.42], ["S", 3.62, 2.09, -1.42], ["S", 0.0, -4.18, -1.42], ["S", 0.0, 4.19, 1.41], ["S", -3.63, -2.09, 1.41], ["Hf", 3.64, -0.03, 2.87], ["Hf", 1.79, 3.16, 2.86]]}}}, "notes": {"on all the methods": ["Charges from +6 to 0 were calculated, in a supercell of 54 atoms whose images lie 10.9 Å apart. There, at one mean-value k-point, away from Γ, VASP relaxed 108 defect structures with PBEsol, and then, with r²SCAN+rVV10, the best at each charge that the defect held. A relaxation stops, often at its first step in the second functional, once it is predicted to gain under 4 meV more in the first or 8 meV in the second (16 after its first step), and that gain is counted. One that runs out of steps may have up to 50 meV left. The size correction (after Kumagai and Oba) uses a static permittivity of 5 to 36 by axis. Of the structures in PBEsol, 84 began from random places, at charges of +6, +5, +4, +3, +2, +1 and 0. Where PBEsol left other forms near the best there, the lowest few were relaxed in r²SCAN+rVV10 too. That stage found no clearly lower state that is counted. Since the first supercell's size can decide between close structures, one more of them, at a charge of +6, was relaxed in r²SCAN+rVV10 in a larger one too. No clearly lower state came of that. After all that, three more structures were supplied, since other runs of ours suggested a lower state or a further stable charge. At +6, +5 and +4 there were three that we had reached by relaxations, at this charge or others, from a structure that our searches by DFT had found for another guest in this crystal. Each was relaxed in r²SCAN+rVV10 in the first supercell and, if it was sound there, in the larger one, which decides. That lowered r²SCAN+rVV10's own state by 1.01 eV at +6, 0.54 eV at +5 and 0.11 eV at +4. Each form that we had reached so was also tried in PBEsol at any nearby charge where it seemed promising, and only the best were supplied.", "But for what was supplied, only its likeliest places and some random ones were calculated, so a lower one may have been missed.", "A guest that takes a host atom's site, and leaves that atom between the others, can count as this defect too, but the search often misses such forms. The values aren't compared with those of the two as separate defects, which may cost less.", "At a charge of +6, +5 and +4 the larger supercell changed the energy by far more than is usual, so the two cells may have relaxed to different structures, and the energies and levels there are less sure.", "Every value leaves out spin–orbit coupling, which in r²SCAN+rVV10 hardly changes the host's gap. It is strong in the 5d shell of W, so any level or spin that involves that shell is less sure.", "The host was relaxed with its symmetry kept. On a coarser k-mesh that both codes took, VASP's gap with the supercell's PAW files differs from our DFT code's in HSE06 by −0.019 eV (−1.0%), and in DD-RSH-CAM by −0.070 eV (−3.4%). The conduction-band bottom is set by our DFT code's gap, so depths below it from VASP's cells would change by as much against VASP's own.", "DD-RSH-CAM's share of exact exchange comes from the electronic permittivity in r²SCAN, and wasn't made self-consistent. Fitted to the screening in the random-phase approximation on r²SCAN's bands, its inverse range is 1.31 Å⁻¹.", "The search can still miss a lower structure. In 91 settled defects of a random sample, twelve further random starting structures at each charge that they held lowered the least energy at some Fermi level by over 0.1 eV in 11, in r²SCAN's first supercell. The median of those falls was 0.4 eV (17% of the gap), and the largest 1.9 eV. Counting unstable charges too, 27 of 424 states fell by over 0.1 eV. This record's values include no such further random structures.", "To scale any error here, 0.1 eV is 5.4% of this crystal's gap in HSE06. The tests and other runs of ours that the methods' notes cite mostly used earlier builds of the programs."], "on r²SCAN+rVV10": ["Aligned by the mean electrostatic potential, HSE06's valence-band top lies 0.30 eV below r²SCAN+rVV10's, and its conduction-band bottom 0.20 eV above r²SCAN+rVV10's, whose gap is 1.35 eV with the supercell's settings. Unless it is said below, a deep level stays put while those edges move, so its depth changes by that edge's shift.", "With r²SCAN+rVV10, VASP also relaxed the states that are stable or nearly so in a larger supercell, of 108 atoms whose images lie 13.9 Å apart, and corrected them likewise. That changed their energies by +2.46 eV at +6, +2.04 eV at +5, +1.54 eV at +4, +0.76 eV at +3, +0.37 eV at +2, +0.20 eV at +1 and +0.03 eV at 0. In that cell they and the perfect crystal were last relaxed with four k-points in place of one, which by itself changed their energies by up to 0.04 eV, except that a state with a trapped or a widely spread carrier kept one, and takes that change from a state without it. The results include those changes, while the structures and the relaxation that follows a capture are the first cell's. Any other charge takes the change of the nearest one that was repeated. Counting from the valence-band top, the first cell alone gave (+6/+5) at 0.51 eV; (+5/+4) at 0.72 eV; (+4/+3) at 1.08 eV; (+3/+2) at 1.19 eV; (+2/+1) not settled; (+1/0) not settled. Not all of that is settled. A still larger cell might move (+6/+5), (+5/+4), (+4/+3), (+3/+2), (+2/0) and the formation energy by up to as much again, either way.", "At a charge of +4, with two unpaired electrons and 77% of the atoms' spin on one W, it has 6 S at 2.36 to 2.59 Å, and one Hf atom has moved 2.9 Å away from it. At a charge of +3, with three unpaired electrons and 83% of the atoms' spin on one W, it has 6 S at 2.48 Å. At a charge of +5, with one unpaired electron and 77% of the atoms' spin on one W, it has 6 S at 2.24 to 2.67 Å, and one Hf atom has moved 3.0 Å away from it. At a charge of +2, with two unpaired electrons and 87% of the atoms' spin on one W, it has 6 S at 2.50 Å and 2 Hf at 2.99 Å. At a charge of +6, it has 6 S at 2.25 to 2.64 Å, and one Hf atom has moved 3.0 Å away from it.", "The atoms then move, by 3.9 amu^½ Å in mass-weighted distance, and give 0.31 eV to phonons, so the emission peaks at 0.74 eV. Of that relaxation, 0.12 eV is the correction for the cell's size, mostly for the ions' polarisation beyond it. The motion and its forces are only those within the cell. By the forces that set off that motion, the phonons' mean energy is 21 meV, and so the Huang–Rhys factor is 15. That makes the band 0.19 eV wide at half its height in the cold, and 0.31 eV at 300 K. The two states' parabolas cross 0.44 eV up, which is the classical barrier to capture without light. Any error in HSE06's gap passes into these energies. Stiff modes rule the phonons' mean energy, so the Huang–Rhys factor is a lower bound. This isn't the light of a transition within W's own d or f shells, which wasn't calculated. In our tests of an earlier version of this method in GaN, emission peaks were 0.15 to 0.9 eV too low, or 4 to 26% of its gap.", "Where W has a partly filled d or f shell, its levels are less sure, since r²SCAN misplaces such a shell. No run was made at a negative charge, since the search stops where PBEsol shows no level of the defect's own for more electrons, so such a state isn't ruled out. That near the valence-band top, and at so high a charge, (+6/+5), (+5/+4) and (+4/+3) may not lie in the gap at all, given the error of the correction for the cell's size. At a charge of +6 the correction for the cell's size is 1.0 eV. It takes the charge as a point, and hasn't been tested here at so high a charge, so what rests on that state is less sure than usual.", "The charge +1 misses being stable by 0.14 eV. But its electron is taken to move with the conduction-band bottom from r²SCAN to HSE06, which adds 0.20 eV, while those at 0 aren't, in much the same structure. So it may be stable, and its energy and levels aren't settled. Whether a charge more negative than +1 is stable isn't known, since that turns on an energy that this method can't give.", "These numbers aren't settled, and are only for information. The charges that came out stable are +6, +5, +4, +3, +2 and 0. With the Fermi level at the valence-band top, the formation energy came out at 0.70 eV at a charge of +1 and 2.16 eV at 0. Counted from the valence-band top, the runs put the level (+2/0) at 1.59 eV.", "With the Fermi level less than 0.61 eV above the valence-band top its energy is below zero, so it would form until it had pushed the Fermi level back.", "The level (+6/+5) lies inside r²SCAN's own valence band, and would leave the gap if it moved with that edge to HSE06's. The level (+5/+4) lies inside r²SCAN's own valence band, and would leave the gap if it moved with that edge to HSE06's. The level (+4/+3) lies inside r²SCAN's own valence band, and would leave the gap if it moved with that edge to HSE06's. The charges +5 and +4 are stable by 0.06 eV at most, which is within this method's error, so they may not all be stable. Its structure at a charge of +1 isn't described here, and may differ by bonds that are broken or made.", "The chemical potentials rest on energies at 0 K in r²SCAN+rVV10, by our DFT code, of the elements, the host and any competing phases, each relaxed within its symmetry and searched for lower magnetic states in small cells. Those phases were picked from lists of known and predicted crystals by earlier calculations and learned potentials' estimates, so one may have been missed. Unmeasured cells that seem to be only the host with a little of the guest weren't counted.", "At a charge of +6, +5 and +4 it has in effect taken one Hf's site in the first supercell, so the atom without a site is the host's.", "Only the nearest neighbours are listed, so longer bonds may be left out."], "on HSE06": ["Our DFT code then relaxed the perfect cell and ten of the defect's structures in HSE06, on the same lattice but without dispersion forces. The perfect cell's atoms moved by up to 0.01 Å, which gained 0.01 eV, and the defect's structures were given the same moves beforehand. The valence-band top and the gap of 1.86 eV are HSE06's by our DFT code for the crystal's own cell, whose atoms were relaxed likewise, but on a k-mesh and with its symmetry kept. That widened the gap by 0.01 eV.", "A carrier is widely spread in the hybrid. Such an electron's level is less sure, and for interstitial 3d metals in Si has come out too shallow.", "At each structure's end our DFT code searched for a lower electronic state, with the net spin free. The atoms were held in that search, so it can miss a state that is lower only once they have moved. For the states that count it found none more than 0.03 eV lower.", "Last, this hybrid relaxed the defect straight from each supplied structure. At +6, +5 and +4 that gave the state that counts, whose gain on relaxing is from there.", "With r²SCAN+rVV10, VASP also relaxed the states that are stable or nearly so in a larger supercell, of 108 atoms whose images lie 13.9 Å apart, and corrected them likewise. That changed their energies by +2.46 eV at +6, +2.04 eV at +5, +1.54 eV at +4, +0.76 eV at +3, +0.37 eV at +2, +0.20 eV at +1 and +0.03 eV at 0. In that cell they and the perfect crystal were last relaxed with four k-points in place of one, which by itself changed their energies by up to 0.04 eV, except that a state with a trapped or a widely spread carrier kept one, and takes that change from a state without it. HSE06 wasn't run in that cell, and its energies at those charges are given the same changes. A still larger cell might move a level by up to as much again, either way. Any other charge takes the change of the nearest one that was repeated.", "As the Fermi level rises through the gap, the defect's charge goes from +5 to +4, then +3, then +2, then +1, then 0. (+5/+4) lies 0.12 eV above the valence-band top and 1.74 eV below the conduction-band bottom. (+4/+3) lies 0.20 eV above the valence-band top and 1.67 eV below the conduction-band bottom. (+3/+2) lies 0.90 eV above the valence-band top and 0.96 eV below the conduction-band bottom. (+2/+1) lies 1.69 eV above the valence-band top and 0.17 eV below the conduction-band bottom. (+1/0) lies 1.85 eV above the valence-band top and 0.02 eV below the conduction-band bottom. No negative state was found to be stable in the gap.", "Counting from the valence-band top, the study from r²SCAN+rVV10's energies, in HSE06's gap of 1.85 eV on r²SCAN's structure, has (+6/+5) at 0.09 eV; (+5/+4) at 0.22 eV; (+4/+3) at 0.30 eV; (+3/+2) at 0.81 eV; (+2/0) at 1.59 eV. Not all of that study's levels are settled.", "At a charge of +4, with two unpaired electrons and 63% of the atoms' spin on one W, it has 6 S at 2.36 to 2.58 Å, and one Hf atom has moved 2.9 Å away from it. At a charge of +5, with one unpaired electron and 65% of the atoms' spin on one W, it has 6 S at 2.23 to 2.66 Å, and one Hf atom has moved 3.0 Å away from it. At a charge of +3, with three unpaired electrons and 67% of the atoms' spin on one W, it has 6 S at 2.48 Å. At a charge of +2, with two unpaired electrons and 74% of the atoms' spin on one W, it has 6 S at 2.50 Å and 2 Hf at 3.00 Å. At a charge of +1, with one unpaired electron and 63% of the atoms' spin on one W, it has 6 S at 2.49 Å and 2 Hf at 2.96 Å.", "The defect's own relaxation in HSE06 gained 0.04 eV at +6, 0.03 eV at +5, 0.03 eV at +4, 0.03 eV at +3, 0.03 eV at +2, 0.02 eV at +1 and 0.03 eV at 0. At a charge of +1 a carrier has a wide orbital, which in so small a cell gains up to 0.11 eV too much by exchange with itself, so it may be bound that much less.", "At a charge of +3 the defect can capture an electron from the conduction-band bottom, which frees 0.96 eV. The atoms then move, by 4.1 amu^½ Å in mass-weighted distance, and give 0.37 eV to phonons, so the emission peaks at 0.59 eV. Of that relaxation, 0.13 eV is the correction for the cell's size, mostly for the ions' polarisation beyond it. The motion and its forces are only those within the cell. By the forces that set off that motion, the phonons' mean energy is 21 meV, and so the Huang–Rhys factor is 18. That makes the band 0.21 eV wide at half its height in the cold, and 0.34 eV at 300 K. The two states' parabolas cross 0.23 eV up, which is the classical barrier to capture without light. Any error in HSE06's gap passes into these energies. Stiff modes rule the phonons' mean energy, so the Huang–Rhys factor is a lower bound. This isn't the light of a transition within W's own d or f shells, which wasn't calculated. This hybrid's light, as it's calculated here, wasn't checked against measurement.", "Where W has a partly filled d or f shell, its levels are less sure, since its starting structures and spins come mostly from semilocal functionals, and a hybrid too can misplace such a shell. No run was made at a negative charge, since the search stops where PBEsol shows no level of the defect's own for more electrons, so such a state isn't ruled out. That near the valence-band top, and at so high a charge, (+5/+4) and (+4/+3) may not lie in the gap at all, given the error of the correction for the cell's size. At a charge of +5 the correction for the cell's size is 0.0 eV. It takes the charge as a point, and hasn't been tested here at so high a charge, so what rests on that state is less sure than usual.", "The charges +4 and +1 are stable by 0.08 eV at most, which is within this method's error, so they may not all be stable.", "At a charge of +5 and +4 it has in effect taken one Hf's site in the first supercell, so the atom without a site is the host's.", "Only the nearest neighbours are listed, so longer bonds may be left out."], "on DD-RSH-CAM": ["Our DFT code then relaxed the perfect cell and ten of the defect's structures in DD-RSH-CAM, on the same lattice but without dispersion forces. The perfect cell's atoms moved by up to 0.01 Å, which gained 0.02 eV, and the defect's structures were given the same moves beforehand. The valence-band top and the gap of 2.07 eV are DD-RSH-CAM's by our DFT code for the crystal's own cell, whose atoms were relaxed likewise, but on a k-mesh and with its symmetry kept. That hardly changed the gap. DD-RSH-CAM's share of exact exchange falls from 100% at short range to 13% at long range, which is the inverse of the crystal's electronic permittivity, and is half way between at 0.4 Å. Where a band edge is made of d levels whose shell isn't full, DD-RSH-CAM's gap can be far too wide: by 1 to 3 eV in the monoxides from MnO to NiO (Liu et al., 2020, J. Phys.: Condens. Matter 32, 015502). In our tests it is 0.7 eV too wide in TiO₂, whose shell is empty, and in LiCoO₂, whose cobalt has no moment, it is 6.5 eV where HSE06 gives 4.2.", "At each structure's end our DFT code searched for a lower electronic state, with the net spin free. The atoms were held in that search, so it can miss a state that is lower only once they have moved. At a charge of 0 it found a state 0.07 eV lower, with a net moment of 0.0 μB, which isn't counted, since a carrier is in a band or a wide orbital there, which gains too much by exchange with itself in so small a cell.", "Last, this hybrid relaxed the defect straight from each supplied structure. At +6 and +5 that gave the state that counts, whose gain on relaxing is from there. At +4 that gave no clearly lower state that is counted.", "With r²SCAN+rVV10, VASP also relaxed the states that are stable or nearly so in a larger supercell, of 108 atoms whose images lie 13.9 Å apart, and corrected them likewise. That changed their energies by +2.46 eV at +6, +2.04 eV at +5, +1.54 eV at +4, +0.76 eV at +3, +0.37 eV at +2, +0.20 eV at +1 and +0.03 eV at 0. In that cell they and the perfect crystal were last relaxed with four k-points in place of one, which by itself changed their energies by up to 0.04 eV, except that a state with a trapped or a widely spread carrier kept one, and takes that change from a state without it. DD-RSH-CAM wasn't run in that cell, and its energies at those charges are given the same changes. A still larger cell might move a level by up to as much again, either way. Any other charge takes the change of the nearest one that was repeated. But the hybrid's state takes +1.27 eV at +4 instead, which is r²SCAN+rVV10's change for another of its structures or spins.", "Its levels in DD-RSH-CAM aren't settled, since at a charge of +1 a carrier has a wide orbital, which in so small a cell gains up to 0.2 eV too much by exchange with itself.", "Counting from the valence-band top, the study from r²SCAN+rVV10's energies, in HSE06's gap of 1.9 eV, has (+6/+5) at 0.09 eV; (+5/+4) at 0.22 eV; (+4/+3) at 0.30 eV; (+3/+2) at 0.81 eV; (+2/0) at 1.59 eV. Not all of that study's levels are settled.", "These further numbers aren't settled. By DD-RSH-CAM's own states, at +6, +5, +4, +3, +2, +1 and 0, (+6/+5) lies 0.01 eV above the valence-band top, (+5/+3) lies 0.20 eV above the valence-band top, (+3/+2) lies 1.02 eV below the conduction-band bottom, (+2/+1) lies 0.27 eV below the conduction-band bottom and (+1/0) lies 0.03 eV below the conduction-band bottom. The energy of so spread an electron depends on the cell. At its one k-point, the perfect crystal's lowest empty level lies 0.25 eV above the conduction-band bottom, and the electron gains up to 0.23 eV by exchange with itself.", "At a charge of +6 and +5 it has in effect taken one Hf's site in the first supercell, so the atom without a site is the host's."]}, "run_times": ["HSE06 single point, with a search for lower states, in our DFT code, 2 runs (54 to 55 atoms): 465 to 986 s each on 8 vCPUs (Intel Xeon).", "HSE06 relaxation, with a search for lower states, in our DFT code, 8 runs (54 to 55 atoms): 226 to 2,252 s each on 8 vCPUs (AMD EPYC, Intel Xeon).", "HSE06 band edges of the host in our DFT code, 2 runs (3 atoms): 10 to 19 s each on 16 vCPUs (AMD EPYC, Intel Xeon).", "HSE06 relaxation of the host's own cell in our DFT code (3 atoms): 13 s on 8 vCPUs (Intel Xeon).", "DD-RSH-CAM single point, with a search for lower states, in our DFT code (54 atoms): 1,431 s on 8 vCPUs (Intel Xeon).", "DD-RSH-CAM relaxation, with a search for lower states, in our DFT code, 8 runs (54 to 55 atoms): 456 to 7,827 s each on 8 vCPUs (AMD EPYC, Intel Xeon).", "DD-RSH-CAM band edges of the host in our DFT code, 2 runs (3 atoms): 7 to 24 s each on 16 vCPUs (AMD EPYC, Intel Xeon).", "DD-RSH-CAM relaxation of the host's own cell in our DFT code (3 atoms): 11 s on 8 vCPUs (AMD EPYC).", "HSE06 relaxation, with a search for lower states, in our DFT code, 3 runs (55 atoms): 16 to 29 s each on one H100.", "DD-RSH-CAM relaxation, with a search for lower states, in our DFT code, 3 runs (55 atoms): 25 to 47 s each on one H100.", "HSE06 single point of a reference in our DFT code (1 atoms): 14 s on 8 vCPUs (AMD EPYC).", "r²SCAN+rVV10 single point, with a search for lower states, in our DFT code, 7 runs (54 to 55 atoms): 57 to 178 s each on 8 vCPUs (AMD EPYC, AMD EPYC 9755, Intel Xeon).", "r²SCAN+rVV10 single point of a reference in our DFT code (1 atoms): 5 s on 8 vCPUs (Intel Xeon).", "G₀W₀ of the host in our DFT code (3 atoms): 8 s on 16 vCPUs (AMD EPYC).", "G₀W₀ of a doped supercell in our DFT code (55 atoms): 62 s on 16 vCPUs (AMD EPYC)."]}